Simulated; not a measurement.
{"formula": "GeO2", "space_group": "P4_2/mnm", "property": "elastic stiffness", "method": {"name": "r²SCAN, from the stresses under strains of about 1% with the atoms relaxed, at 0 K", "program": "dft", "known_error": "In our tests of r²SCAN on semiconductors and insulators without moments, the bulk modulus was typically 6% from the measured one (167 crystals), and the shear modulus 4%, mostly too high (57)."}, "notes": ["The constants are the independent ones, in Voigt's notation, with x along a and y in the plane of a and b.", "The first three moduli are a polycrystal's, as Hill's means of Reuss's and Voigt's bounds, and they give the sound speeds and the Debye temperature. The hydrostatic bulk modulus is a single crystal's, in the limit of zero pressure. The minimum conductivity is Cahill's estimate of what vibrations alone would carry in the same solid fully disordered, at high temperature, and isn't the crystal's.", "An elastically stable crystal can still have unstable vibrations.", "The remaining notes are on the crystal's structure and ground state.", "The gap in r²SCAN is typically 20 to 30% too narrow, by our tests."], "structure": {"cell": {"a": 4.411, "c": 2.87}, "sites": [["Ge", "2a", 0, 0, 0], ["O", "4f", 0.306, 0.306, 0]], "relaxed_in": "r²SCAN", "starting_structure": "a calculated one from the Materials Project"}, "values": {"bulk_modulus_GPa": 252, "shear_modulus_GPa": 149, "young_modulus_GPa": 373, "poisson_ratio": 0.25, "elastically_stable": true, "elastic_constants_GPa": {"C11": 328, "C12": 186, "C13": 179, "C33": 586, "C44": 158, "C66": 262}, "density_g_per_cm3": 6.22, "hydrostatic_bulk_modulus_GPa": 244, "bulk_modulus_bounds_GPa": [244, 259], "shear_modulus_bounds_GPa": [135, 162], "universal_anisotropy_index": 1.1, "bulk_over_shear_modulus": 1.69, "young_moduli_along_x_y_z_GPa": [211, 211, 461], "linear_compressibilities_along_x_y_z_per_TPa": [1.72, 1.72, 0.66], "longitudinal_sound_speed_km_per_s": 8.5, "transverse_sound_speed_km_per_s": 4.89, "mean_sound_speed_km_per_s": 5.43, "debye_temperature_K": 768, "minimum_lattice_thermal_conductivity_W_per_m_K": 2.3}, "measured": ["The measured bulk modulus is 259 GPa (quoted by Kumar et al., arXiv:2609.09469, 2026).", "The measured elastic constants are C₁₁ = 337.2 GPa, C₁₂ = 188.2 GPa, C₁₃ = 187.4 GPa, C₃₃ = 599.4 GPa, C₄₄ = 161.5 GPa and C₆₆ = 258.4 GPa (quoted by Kumar et al., arXiv:2609.09469, 2026).", "Crystals usually soften as they warm, so a modulus that is measured at room temperature tends to lie below the true one at 0 K.", "Measured: C11 337.2 GPa (single crystal, ultrasonics).", "Measured: C11 337.2 GPa (rutile structure, 298 K).", "Measured: C12 188.2 GPa (rutile structure, 298 K).", "Measured: C13 187.4 GPa (single crystal, ultrasonics).", "Measured: C33 599.4 GPa (rutile structure, 298 K).", "Measured: C44 161.5 GPa (rutile structure, 298 K).", "Measured: C44 161.5 GPa (single crystal, ultrasonics).", "Measured: C66 258.4 GPa (single crystal, ultrasonics).", "Measured: C66 258.4 GPa (rutile structure, 298 K).", "Measured: Debye temperature 773.3 K (rutile, 293 K, from elastic constants, Hill average of single-crystal elastic constants, ultrasonic pulse).", "Measured: Debye temperature 870 K (tetragonal).", "Measured: Poisson's ratio 0.26 (tetragonal).", "Measured: Poisson's ratio 0.256 (rutile, 293 K, Hill average of single-crystal elastic constants, ultrasonic pulse).", "Measured: Young's modulus 378 GPa (tetragonal, isotropic average).", "Measured: Young's modulus 378 GPa (tetragonal).", "Measured: bulk modulus 259 GPa (tetragonal).", "Measured: bulk modulus 250 GPa (rutile type).", "Measured: bulk modulus 247 GPa (powder, diamond-anvil X-ray diffraction).", "Measured: density 6.239 g/cm³ (tetragonal, 298 K).", "Measured: density 6.279 g/cm³ (rutile structure, 298 K).", "Measured: density 6.239 g/cm³ (α, tetragonal, 293 K).", "Measured: longitudinal speed of sound 8.56 km/s (rutile, 298 K).", "Measured: longitudinal speed of sound 8.56 km/s (rutile, 293 K, Hill average of single-crystal elastic constants, ultrasonic pulse).", "Measured: shear modulus 150.9 GPa (rutile, 293 K, Hill average of single-crystal elastic constants, ultrasonic pulse).", "Measured: shear modulus 150.8 GPa (rutile structure, 298 K, isotropic average).", "Measured: transverse speed of sound 4.9 km/s (rutile, 298 K).", "Measured: transverse speed of sound 4.902 km/s (rutile, 293 K, Hill average of single-crystal elastic constants, ultrasonic pulse).", "Measured: transverse speed of sound 4.85 km/s (rutile, polycrystal)."], "ground_state": {"method": "r²SCAN", "program": "dft", "energy_above_hull_meV_per_atom": 0, "magnetic_order": "none"}, "notes_on_the_results": {"notes": ["The remaining notes are on the crystal's structure and ground state.", "The crystal's relaxation began in space group Pnnm with 6 atoms in the primitive cell, and ended within 0.03 Å of the higher symmetry of space group P4_2/mnm."]}, "run_times": {"this_property": ["r²SCAN relaxation in a fixed cell for the elastic constants, 4 runs (6 atoms, 320 k-points): from 8 s (3 steps) to 13 s (4 steps) on 4 vCPUs (AMD EPYC), summing to 41 s."]}}